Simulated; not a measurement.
{"film": "amorphous In–Ga oxide (In:Ga = 1:5)", "atoms_in_a_cell": {"In": 12, "Ga": 60, "O": 108}, "method": "Plane-wave PAW calculations in our DFT code, on periodic amorphous cells of about 72 metal atoms, which a learned potential quenched and r²SCAN relaxed. The other methods are single points there, and the nuclei are at rest. DD-PBE0 has 1/ε∞ of exact exchange, and HISS is a double range-separated hybrid. DD-RSH-CAM has Thomas and Fermi's range here, counting the d shells, which isn't fitted to ε(q) as the published method's is. In the gaps that share is 0.298 and that range 1.29 Å⁻¹, while for ε∞ DD-PBE0's share is 1.11 over r²SCAN's ε∞ of the cell. The structures are from the one k-point (¼, ¼, ¼), and the levels and masses from a 2×2×2 mesh that includes Γ. Permittivities are by perturbation theory, with the field on a shifted 2×2×2 mesh. The middle of the smooth cutoff is at 540 eV, or 510 in the hybrids and 570 in TASK, and the ageing's trials were at 330.", "film's_making": "The film is modelled by 8 cubic, periodic and stoichiometric cells of 180 atoms, with no surface and no hydrogen of their own. A learned potential cooled each from a melt, at 10 K/ps from 1,900 to 700 K, at no pressure. r²SCAN relaxed the cells to zero pressure, though a cube keeps a shear stress of about 1 GPa, and aged them: it put a vacancy (neutral, and +2) or a proton at each O, or a hydride beside each metal atom, relaxed, undid that and relaxed again, and kept any form that was over 0.04 eV lower with no O–O or metal–metal bond. A wider search can still find lower ones. A sputtered or ALD film isn't made so, and its structure may differ.", "definitions": "The gap is from the highest filled level to the lowest empty one. The former is a localised tail state, so it isn't a Tauc gap. An edge's zero is the electrostatic potential within 0.5 Å of the O nuclei, less the free atom's, as a mean. It depends on the PAW datasets, so only changes between films in one method mean anything. Those aren't band offsets, since the zero moves with O's neighbours, as a core level does. The mass is the mean of three at the conduction band's minimum, with no carriers. The ions' part is harmonic and at fixed strain, and one soft mode can raise it greatly, so a film's is its cells' median. A metal atom is bonded to each O within 2.65 Å for In, 2.4 for Ga and 2.5 for Zn. The number of atoms that a state is spread over is the inverse of the sum of their shares' squares. Bragg strength is the mean of the three largest |⟨exp(ik·r)⟩|², and crystal-like atoms are counted by Steinhardt's q₆, each for the more ordered of the cations and the anions. A cell that passed 0.35 or 25% was dropped.", "known_errors": "In one cell of InGaZnO₄, Γ alone gave gaps within 0.05 eV (1.1%) of this mesh's in r²SCAN, TASK, HSE06, PBE0, DD-RSH-CAM and G₀W₀, and finer meshes raised r²SCAN's ε∞ by 0.4%. G₀W₀'s gap there, at Γ, was 21% wider from HSE06 than from r²SCAN. Before any ageing, eight cells of InGaZnO₄ that were three times as large had mean gaps at Γ 11 ± 4% narrower in r²SCAN and 7 ± 2% in HSE06 than eight of this size (with standard errors). So the gap isn't converged in size, probably since a larger cell holds a deeper tail state. In r²SCAN those cells were 1.3 ± 0.8% denser, and their mean bonds 0.1 to 0.2% longer. For ten cells drawn at random across the films, r²SCAN in VASP (at 600 eV, with its own PAW datasets) gave gaps at Γ 1.2 to 2.7% narrower than our DFT code's, and pressures of 0.8 to 1.1 GPa, which our DFT code's stiffnesses turn into 0.8 to 1.2% more volume. With harder datasets, at 750 eV and Γ alone, one of them had −0.6 GPa.", "lab_check": "Against measured films, r²SCAN's densities of InGaZnO₄, In₂O₃ and Ga₂O₃ were 2.3% off and the peaks of six bond lengths 0.9% (root mean squares), within our bars of 5 and 2%. Ten measured gaps, of eight compositions from In:Ga:Zn 1:0:1 to Ga₂O₃, were compared with the nearest of ours. On average HSE06's were 21% too narrow, which misses our bar of 15%, r²SCAN's 56%, TASK's 25% and those of G₀W₀ on r²SCAN 6%, while HISS's were 8% too wide, DD-PBE0's 9% and DD-RSH-CAM's 34%. A measured gap is an extrapolated onset, which leaves out the tail states that set these. HSE06's changes with composition were off by 18% of the measured changes (0.14 eV), within our bar of 50%. With no bar set, for InGaZnO₄ and Ga₂O₃ the root of DD-PBE0's ε∞ was 3 to 5% under the refractive index at 620 to 980 nm, and that ε∞ with the ions' part was 1 and 10% over the static permittivity. The masses and edges weren't checked.", "cell": 7, "structure_in_r²SCAN": {"cube's_side_Å": 12.9408, "positions_Å": ["In 7.556 9.650 4.843", "In 10.376 9.720 7.587", "In 12.856 7.436 9.790", "In 2.737 0.222 0.809", "In 5.560 8.437 11.133", "In 2.251 9.969 1.847", "In 4.459 6.405 5.688", "In 9.969 10.118 2.180", "In 12.664 10.570 10.258", "In 12.195 8.197 0.169", "In 7.421 4.303 4.599", "In 12.555 4.669 12.487", "Ga 12.083 2.189 2.151", "Ga 9.527 3.753 7.349", "Ga 7.202 6.127 9.954", "Ga 8.742 12.600 6.514", "Ga 12.197 5.860 2.866", "Ga 5.294 12.240 10.883", "Ga 8.065 11.511 9.432", "Ga 3.319 7.478 8.950", "Ga 7.070 2.581 1.760", "Ga 3.321 0.330 6.172", "Ga 4.427 9.031 3.540", "Ga 4.091 1.921 9.049", "Ga 5.710 11.720 7.508", "Ga 10.033 1.188 0.380", "Ga 1.631 4.816 4.332", "Ga 2.425 8.627 12.002", "Ga 8.897 6.854 5.890", "Ga 7.867 8.326 0.454", "Ga 7.936 11.495 12.587", "Ga 1.585 1.601 4.309", "Ga 12.691 12.347 2.251", "Ga 9.981 3.194 10.869", "Ga 5.625 0.259 1.140", "Ga 3.719 9.962 6.378", "Ga 6.987 8.865 7.870", "Ga 9.400 4.252 1.296", "Ga 12.077 3.078 8.626", "Ga 1.924 6.788 1.522", "Ga 9.920 6.260 11.499", "Ga 1.474 3.109 10.433", "Ga 1.810 8.011 4.343", "Ga 6.750 6.847 3.098", "Ga 10.757 11.497 4.960", "Ga 4.388 2.626 12.124", "Ga 11.196 11.498 12.715", "Ga 9.451 2.285 4.247", "Ga 5.132 10.292 0.437", "Ga 11.798 8.176 5.373", "Ga 1.003 11.194 4.842", "Ga 9.679 9.171 10.840", "Ga 4.888 11.912 3.682", "Ga 2.061 3.069 7.033", "Ga 6.937 2.918 9.370", "Ga 12.106 3.163 5.261", "Ga 0.699 6.215 7.187", "Ga 6.791 1.769 6.803", "Ga 4.792 2.201 4.443", "Ga 7.940 12.653 3.536", "Ga 12.286 1.126 10.879", "Ga 1.507 9.941 8.027", "Ga 4.330 4.859 2.734", "Ga 7.205 1.698 11.886", "Ga 10.860 12.840 8.246", "Ga 10.247 6.582 8.405", "Ga 3.221 5.447 11.774", "Ga 1.967 3.383 1.524", "Ga 4.525 4.929 8.733", "Ga 2.170 0.062 9.407", "Ga 9.712 7.206 2.837", "Ga 6.166 5.359 0.203", "O 3.253 9.983 12.913", "O 8.526 6.260 4.206", "O 1.744 10.457 6.319", "O 0.950 3.409 8.597", "O 5.282 3.256 2.977", "O 2.093 3.196 3.373", "O 5.758 2.282 10.829", "O 3.087 8.030 2.697", "O 3.964 0.143 9.843", "O 9.001 7.805 11.936", "O 11.120 11.166 8.911", "O 8.543 9.988 0.676", "O 8.361 3.231 3.018", "O 12.052 6.105 8.292", "O 11.200 9.790 11.764", "O 0.188 3.345 1.102", "O 6.905 12.860 6.679", "O 7.562 4.291 0.824", "O 0.687 2.304 5.798", "O 8.184 2.880 10.747", "O 6.357 4.708 9.112", "O 6.579 6.416 11.677", "O 10.398 5.499 2.192", "O 8.052 7.088 1.780", "O 3.156 9.096 7.966", "O 5.808 9.928 6.888", "O 11.234 2.164 3.944", "O 11.799 10.835 1.383", "O 2.008 12.791 4.910", "O 1.582 4.607 11.616", "O 4.840 0.404 4.939", "O 9.183 8.898 3.716", "O 9.098 5.611 7.277", "O 10.575 1.584 11.561", "O 3.944 11.803 7.126", "O 3.462 5.263 4.325", "O 7.571 8.031 6.329", "O 1.387 11.830 1.474", "O 10.686 12.811 6.381", "O 8.529 0.844 4.937", "O 4.203 0.165 2.361", "O 1.567 4.869 6.260", "O 6.585 7.812 9.350", "O 0.614 1.128 2.787", "O 11.769 6.630 11.499", "O 3.708 3.545 7.931", "O 4.444 6.489 7.696", "O 8.981 12.796 8.440", "O 5.769 1.827 8.325", "O 6.041 8.594 0.249", "O 6.883 0.849 2.564", "O 9.043 10.854 5.904", "O 3.199 2.208 5.507", "O 6.252 11.655 9.227", "O 8.281 1.746 0.438", "O 5.790 2.020 0.435", "O 10.457 8.261 9.376", "O 12.305 12.269 11.477", "O 12.667 4.503 4.103", "O 2.815 6.950 12.737", "O 1.395 11.381 9.233", "O 7.120 12.833 11.400", "O 10.477 2.780 1.350", "O 2.882 2.244 0.397", "O 4.407 12.871 12.540", "O 3.333 2.863 10.512", "O 1.115 8.479 0.953", "O 8.399 9.921 8.411", "O 5.557 5.973 1.878", "O 1.611 6.780 8.694", "O 11.345 3.380 6.899", "O 12.384 11.843 4.050", "O 0.553 7.568 5.864", "O 6.501 11.604 0.872", "O 9.581 12.306 0.075", "O 6.175 2.877 5.516", "O 1.159 6.490 3.390", "O 11.850 1.204 9.001", "O 0.715 8.793 11.243", "O 1.224 1.158 10.590", "O 9.650 11.852 3.382", "O 9.058 5.985 9.886", "O 2.810 5.037 1.616", "O 6.716 11.368 3.956", "O 2.606 1.164 7.865", "O 11.351 7.178 3.925", "O 12.488 3.159 10.869", "O 12.940 6.120 1.103", "O 4.640 4.468 12.517", "O 10.415 3.742 9.164", "O 3.590 8.472 10.517", "O 10.404 7.737 6.634", "O 10.607 8.217 1.456", "O 9.155 3.607 5.493", "O 1.255 9.701 3.750", "O 12.895 9.171 8.582", "O 4.447 10.424 2.224", "O 3.471 8.184 5.291", "O 11.608 9.973 5.783", "O 8.577 10.627 10.963", "O 5.561 10.505 11.510", "O 6.133 8.439 3.764", "O 8.095 2.667 7.824", "O 6.030 5.783 4.524", "O 4.101 10.528 4.650", "O 11.667 0.581 1.193", "O 10.166 4.579 12.259", "O 3.860 5.914 10.109"], "greatest_shear_stress_from_being_held_cubic_GPa": 1.1}, "network_in_r²SCAN": {"percent_of_atoms_by_their_number_of_bonds": {"In": {"4": 17, "5": 33, "6": 50}, "Ga": {"4": 43, "5": 48, "6": 8}, "O": {"3": 82, "4": 18}}, "bonds'_quartiles_Å": {"In–O": [2.102, 2.133, 2.204], "Ga–O": [1.86, 1.895, 1.95]}, "percent_of_linked_polyhedra_that_share": {"a corner": 82, "an edge": 18, "a face": 0}, "radius_of_a_cell's_widest_void_to_the_nuclei_Å": 2.7, "Bragg_strength": 0.18, "percent_of_crystal-like_atoms": 7, "mean_Bader_charges_e": {"In": 1.96, "Ga": 1.98, "O": -1.32}}, "edge_states_in_HSE06": {"highest_filled": {"atoms_that_it_is_spread_over": 12, "percent_on": {"In": 2, "Ga": 3, "O": 95}}, "lowest_empty": {"atoms_that_it_is_spread_over": 144, "percent_on": {"In": 15, "Ga": 32, "O": 53}}}, "warnings_on_these_values": ["permittivities: soft_polar_mode"], "values": {"gap, in eV": {"r²SCAN": 2.04, "TASK": 3.15, "HSE06": 3.14, "HISS": 4.13, "DD-PBE0": 4.32, "DD-RSH-CAM": 5.04, "G₀W₀ on r²SCAN": 3.72}, "valence edge against a reference at the O atoms, in eV": {"r²SCAN": -10.31, "TASK": -10.86, "HSE06": -11.08, "HISS": -12.12, "DD-PBE0": -11.84, "DD-RSH-CAM": -12.55}, "conduction edge against a reference at the O atoms, in eV": {"r²SCAN": -8.27, "TASK": -7.7, "HSE06": -7.94, "HISS": -7.99, "DD-PBE0": -7.51, "DD-RSH-CAM": -7.51}, "electron's effective mass, in m₀": {"r²SCAN": 0.271, "TASK": 0.33, "HSE06": 0.29}, "optical permittivity ε∞": {"r²SCAN": 3.73, "DD-PBE0": 3.41}, "ions' part of the static permittivity": {"r²SCAN": 8.4}, "density, in g/cm³": {"r²SCAN": 5.59}, "mean In–O bond, in Å": {"r²SCAN": 2.17}, "mean Ga–O bond, in Å": {"r²SCAN": 1.915}, "mean number of bonds of In": {"r²SCAN": 5.33}, "mean number of bonds of Ga": {"r²SCAN": 4.65}, "mean number of bonds of O": {"r²SCAN": 3.18}}, "ageing_in_r²SCAN": {"trials": 396, "of_which_lowered_the_cell": 0, "lower_forms_taken": 0, "each_cell's_fall_in_energy_eV": [0.0], "like_trials_afterwards_at_random_sites": 24, "falls_of_over_0.04_eV_in_those": []}, "note_on_the_runs": "A run of the ageing, or of its test, holds dozens to hundreds of relaxations, of which only the longest gives the steps and atoms below. A figure in a warning there is one run's.", "run_times": ["anneals by molecular dynamics, and relaxations with a learned potential, and not DFT, 7 runs (180 atoms): 139 to 1,118 s each on one shared H100.", "r²SCAN relaxation of the atoms and the volume, in our DFT code (180 atoms): 37 s on 16 vCPUs (AMD EPYC).", "r²SCAN relaxations that age the cell, in our DFT code (179 atoms): 1,153 s on one H200.", "permittivities by perturbation theory, in r²SCAN and then DD-PBE0, in our DFT code (180 atoms): 183 s on one H200.", "single points in r²SCAN, TASK, HSE06, HISS, DD-PBE0, DD-RSH-CAM, with the search for lower states, in our DFT code (180 atoms): 208 s on one H200.", "G₀W₀ on r²SCAN, in our DFT code (180 atoms): 43 s on one H200.", "effective masses by perturbation theory, in r²SCAN, TASK and HSE06, in our DFT code (180 atoms): 27 s on one H200.", "r²SCAN relaxations that test the cell's ageing, in our DFT code (179 atoms): 92 s on one H200."]}